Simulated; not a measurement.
{"formula": "Sr2Au4ZnSn3", "space_group": "P-4m2", "property": "Bader charges", "method": {"name": "r²SCAN, with Bader's analysis of the density", "program": "our DFT code", "known_error": "In our tests on over 100 crystals, our DFT code's and VASP's mean charges of an element differed by 0.01 e in the median, and by about 0.3 e at most, in perchlorates, where our DFT code's match a calculation with all the electrons."}, "notes": ["Sites are numbered by element in the order of the structure's list, and are given only where an element's atoms differ by 0.05 e or more.", "A Bader charge is not an oxidation state: in a salt it's usually smaller, and in an alloy it also counts how the atoms share the space.", "Our own script averages the atoms' charges, and gives any maximum of the density on a bond between two like atoms of a non-metal or metalloid to those atoms.", "Electrons between the atoms, as in an electride, count as an atom's unless the density has a maximum there.", "The values leave out spin–orbit coupling."], "structure": {"cell": {"a": 4.66, "c": 11.1}, "sites": [["Sr", "2g", 0, 0.5, 0.2476], ["Au", "1a", 0, 0, 0], ["Au", "1b", 0.5, 0.5, 0], ["Au", "2g", 0, 0.5, 0.6236], ["Zn", "1c", 0.5, 0.5, 0.5], ["Sn", "1d", 0, 0, 0.5], ["Sn", "2g", 0, 0.5, 0.8664]], "relaxed_in": "r²SCAN", "starting_structure": "a calculated one from the Alexandria database"}, "values": {"mean_charges_e": {"Sr": 1.45, "Au": -1.03, "Zn": 0.31, "Sn": 0.31}, "charges_of_unlike_sites_e": {"Au1": -0.86, "Au2": -0.86, "Au3": -1.21, "Sn1": 0.34, "Sn2": 0.29}, "mean_basin_volumes_Å3": {"Sr": 20.1, "Au": 28.1, "Zn": 17.2, "Sn": 23.8}}, "ground_state": {"method": "r²SCAN", "program": "our DFT code", "energy_above_hull_meV_per_atom": 7, "magnetic_order": "none"}, "run_times": {"this_property": ["Our DFT code, r²SCAN single point with Bader charges (10 atoms, 384 k-points): 42 s on 4 vCPUs (AMD EPYC)."]}}